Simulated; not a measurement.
{"formula": "Zn3MnSe4", "space_group": "P-43m", "property": "effective masses", "method": {"name": "r²SCAN without spin–orbit coupling or phonons, as the bare bands' conductivity masses, averaged over each edge's carriers at 300 K", "program": "The DFT code and BoltzTraP2 26.3.1", "known_error": "We have no test on magnets, whose masses depend strongly on the functional."}, "notes": ["The distance to the next band is the least at one k-point, among the states within 0.1 eV of the edge.", "The masses are averaged over magnetic domains.", "The moments are held in their order, which a real crystal may have lost at 300 K. Another order, even of nearly the same energy, can halve or double a heavy mass.", "The remaining notes are on the crystal's structure and ground state.", "r²SCAN can choose the wrong magnetic order, or give one to a crystal that really has none."], "caution": "The crystal's structure or ground state is in some doubt; see the notes after the results.", "structure": {"cell": {"a": 5.719}, "sites": [["Zn", "3c", 0, 0.5, 0.5], ["Mn", "1a", 0, 0, 0], ["Se", "4e", 0.2545, 0.2545, 0.2545]], "relaxed_in": "r²SCAN", "starting_structure": "a calculated one, made by putting other elements into a structure from the Materials Project or the Crystallography Open Database and relaxing it with the learned potential PET-OMat"}, "values": {"electron_mass_mₑ": 0.18, "electron_density_of_states_mass_mₑ": 0.17, "effective_density_of_conduction_states_at_300_K_per_cm3": 1.8e+18, "distance_to_the_next_conduction_band_of_its_spin_eV": 0.57, "hole_mass_mₑ": 0.69, "hole_density_of_states_mass_mₑ": 2.8, "effective_density_of_valence_states_at_300_K_per_cm3": 1.2e+20, "distance_to_the_next_valence_band_of_its_spin_eV": 0.0}, "ground_state": {"method": "r²SCAN", "program": "dft", "energy_above_hull_meV_per_atom": 13, "magnetic_order": "antiferromagnetic"}, "notes_on_the_results": {"notes": ["The magnetic cell is twice as large as the crystal's primitive cell. That folds the bands, so the next band can be the same one, brought from another wavevector.", "The remaining notes are on the crystal's structure and ground state.", "Without a U, the gap in r²SCAN of a compound with moments on an open d shell can be several times too narrow."]}, "run_times": {"this_property": ["r²SCAN single point with band energies, 6 runs (16 atoms, 128 k-points, spin-polarised): from 23 s (bands at 24 k-points) to 2.0 min (bands at 244 k-points) on 16 vCPUs (AMD EPYC), summing to 8.1 min.", "BoltzTraP2, band interpolation and Boltzmann transport (16 atoms, 8 bands, 589 irreducible k-points): 17 s on 4 vCPUs (AMD EPYC).", "Together these used 2.2 vCPU-hours."]}}